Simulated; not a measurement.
{"material": "amorphous Sc₀.₇Ca₀.₃O₁.₃₅ on Si", "family": "amorphous insulators on silicon, germanium and other cubic channels", "design": {"channel": "Si", "host": "Sc", "guest": "Ca", "share": 0.3, "nitrogen": 0}, "what": "one periodic stack of amorphous Sc₀.₇Ca₀.₃O₁.₃₅ and Si(001), with two interfaces", "formula": "Ca15Sc36O85Si88", "method": "A stack is periodic, with two abrupt interfaces on Si(001), and has no native oxide, interlayer, hydrogen or fixed charge. The insulator has just enough extra anions to take the electrons of the faces' cut bonds. The insulator was melted and quenched between the faces by the learned potential PET-MAD, with every mass set to 25 u, under restraints that keep the channel whole, its back bonds free of anions, the anions apart and the film unpolarised. Then r²SCAN relaxed it for up to about eight steps at one k-point, with the channel's inner planes held, and lined up the two sides by the potentials at their atoms. The insulator's edges are medians over 6 cells of the glass alone, which PET-MAD quenched and r²SCAN relaxed. They are from PBE0 with 1/ε∞ of exact exchange, in one snapshot of PET-MAD's zero-point and 300 K vibrations. The channel's edges are HSE06's at r²SCAN's lattice, with the valence edge raised as spin–orbit coupling raises r²SCAN's. The code is our DFT code, but for the channel's lattice and spin–orbit shift and the glass's ε∞, which are VASP's.", "check_against_measurements": {"summary": "This method failed its check, against internal photoemission from one group on 12 channels and photoemission from seven groups on silicon. Between channels, a change in the insulator's conduction edge over the channel's valence edge was 0.68 eV off (root mean square), where 0.5 was allowed and predicting no change gives 0.70. A change of insulator was 0.69 eV off for electrons, against 0.64, and 0.87 for holes, against 0.92. Without silica, both were about twice as far off as predicting no change. Against internal photoemission, the conduction edges of insulators other than silica lay 0.5 eV too low on silicon, on average, and 0.5 eV too high on germanium. Barriers for holes were 0.7 eV too high on average, and Al₂O₃'s and HfO₂'s on silicon 0.9 to 2.3 eV too high. Nine of the alloy channels weren't compared, SiGe among them. The channel's gap, which the barrier for electrons subtracts, is unchecked, as are the density, the permittivity and the bonds.", "properties": {}}, "caveats": ["The potential feels no long-range field, and it sets where the ions near the interface end up, and so the interface's dipole. Melting eight pairs again in r²SCAN moved their mean barriers by up to 0.7 eV, and the standard errors leave that out.", "A stack has a gap if r²SCAN gives it over 0.3 eV at its one k-point. The others are averaged in, and the mean is unsound if they are the majority.", "By our own rule, a cell is partly crystallised if its cations' strongest Bragg peak is over half a perfect crystal's. Glassy ones have 0.15 to 0.4 of it, and some lie between.", "The hybrid's gaps of these glasses can miss those of real films by about 2 eV either way. Silica's is 9.9 eV against a measured 8.9 (Afanas'ev and Stesmans, 2000)."], "against_photoemission": "This very pair wasn't compared. In the check's Sc₂O₃ on Si, the insulator's conduction edge over the channel's valence edge is 0.33 eV below one group's measured value, and the barrier for holes is 0.51 eV above what follows from that group's gap of the insulator. This design may miss by another amount.", "this_stack": {"electron_barrier_ev": 1.521, "hole_barrier_ev": 3.121, "r2scan_gap_at_one_k_point_ev": 1.229}, "mean_of_all_stacks": {"electron_barrier_ev": 1.693, "hole_barrier_ev": 2.948, "percent_with_a_gap": 100.0}, "partly_crystallised": false, "strongest_bragg_peak_of_the_cations": 0.235, "mean_atom_of_the_channel_faces": {"bonds_to_insulator_anions": 2.0, "bonds_to_insulator_cations": 0.0, "bonds_along_the_face": 0.0, "share_with_under_four_bonds": 0.0}, "largest_force_left_ev_angstrom": 0.079, "quench_ps": 14.1, "structure_from_learned_potential": {"lattice_angstrom": [[10.88, 0.0, 0.0], [0.0, 10.88, 0.0], [0.0, 0.0, 32.709]], "sites_fractional": [["Si", 0.9927, 0.9866, 0.4129], ["Si", 0.2919, 0.2876, 0.4189], ["Si", 0.0177, 0.5343, 0.421], ["Si", 0.2386, 0.726, 0.4129], ["Si", 0.5231, 0.0336, 0.4143], ["Si", 0.7394, 0.2321, 0.4168], ["Si", 0.5105, 0.4838, 0.419], ["Si", 0.7883, 0.7784, 0.4154], ["Si", 0.1291, 0.3827, 0.3805], ["Si", 0.3806, 0.1387, 0.3739], ["Si", 0.1322, 0.8736, 0.373], ["Si", 0.3875, 0.6186, 0.3758], ["Si", 0.6335, 0.3718, 0.3738], ["Si", 0.8795, 0.1272, 0.374], ["Si", 0.6289, 0.8782, 0.3772], ["Si", 0.8822, 0.6296, 0.3739], ["Si", 0.0061, 0.2563, 0.3351], ["Si", 0.2548, 0.0051, 0.3335], ["Si", 0.0044, 0.7529, 0.3314], ["Si", 0.2528, 0.5004, 0.3342], ["Si", 0.5053, 0.2553, 0.3312], ["Si", 0.7516, 0.0019, 0.3331], ["Si", 0.5036, 0.7522, 0.3344], ["Si", 0.7541, 0.5028, 0.3334], ["Si", 0.125, 0.125, 0.291], ["Si", 0.375, 0.375, 0.291], ["Si", 0.125, 0.625, 0.291], ["Si", 0.375, 0.875, 0.291], ["Si", 0.625, 0.125, 0.291], ["Si", 0.875, 0.375, 0.291], ["Si", 0.625, 0.625, 0.291], ["Si", 0.875, 0.875, 0.291], ["Si", 0.0, 0.0, 0.2495], ["Si", 0.25, 0.25, 0.2495], ["Si", 0.0, 0.5, 0.2495], ["Si", 0.25, 0.75, 0.2495], ["Si", 0.5, 0.0, 0.2495], ["Si", 0.75, 0.25, 0.2495], ["Si", 0.5, 0.5, 0.2495], ["Si", 0.75, 0.75, 0.2495], ["Si", 0.125, 0.375, 0.2079], ["Si", 0.375, 0.125, 0.2079], ["Si", 0.125, 0.875, 0.2079], ["Si", 0.375, 0.625, 0.2079], ["Si", 0.625, 0.375, 0.2079], ["Si", 0.875, 0.125, 0.2079], ["Si", 0.625, 0.875, 0.2079], ["Si", 0.875, 0.625, 0.2079], ["Si", 0.0, 0.25, 0.1663], ["Si", 0.25, 0.0, 0.1663], ["Si", 0.0, 0.75, 0.1663], ["Si", 0.25, 0.5, 0.1663], ["Si", 0.5, 0.25, 0.1663], ["Si", 0.75, 0.0, 0.1663], ["Si", 0.5, 0.75, 0.1663], ["Si", 0.75, 0.5, 0.1663], ["Si", 0.125, 0.125, 0.1247], ["Si", 0.375, 0.375, 0.1247], ["Si", 0.125, 0.625, 0.1247], ["Si", 0.375, 0.875, 0.1247], ["Si", 0.625, 0.125, 0.1247], ["Si", 0.875, 0.375, 0.1247], ["Si", 0.625, 0.625, 0.1247], ["Si", 0.875, 0.875, 0.1247], ["Si", 0.9973, 0.0018, 0.0827], ["Si", 0.2484, 0.251, 0.0799], ["Si", 0.9991, 0.4992, 0.0816], ["Si", 0.2474, 0.7515, 0.0851], ["Si", 0.4955, 0.0058, 0.0819], ["Si", 0.746, 0.2549, 0.0845], ["Si", 0.499, 0.5021, 0.0818], ["Si", 0.7471, 0.7518, 0.0807], ["Si", 0.117, 0.3704, 0.037], ["Si", 0.3786, 0.1329, 0.0361], ["Si", 0.1215, 0.87, 0.0432], ["Si", 0.3693, 0.6312, 0.0426], ["Si", 0.6273, 0.3781, 0.0404], ["Si", 0.8681, 0.1307, 0.0435], ["Si", 0.6158, 0.8786, 0.0395], ["Si", 0.8761, 0.6267, 0.0388], ["Si", 0.9645, 0.2606, 0.9952], ["Si", 0.2593, 0.98, 0.0027], ["Si", 0.0187, 0.7339, 0.9963], ["Si", 0.2277, 0.524, 0.0017], ["Si", 0.5302, 0.244, 0.9934], ["Si", 0.7294, 0.0251, 0.0014], ["Si", 0.4688, 0.7713, 0.9981], ["Si", 0.7709, 0.482, 0.9974], ["O", 0.1449, 0.8844, 0.5912], ["O", 0.258, 0.2345, 0.4633], ["O", 0.5513, 0.368, 0.8012], ["O", 0.3591, 0.8727, 0.9823], ["O", 0.821, 0.9335, 0.6004], ["O", 0.5753, 0.275, 0.6216], ["Ca", 0.189, 0.5936, 0.7675], ["O", 0.8029, 0.1921, 0.5796], ["O", 0.7507, 0.343, 0.8778], ["O", 0.3041, 0.5026, 0.8676], ["O", 0.0414, 0.0106, 0.7911], ["Sc", 0.4224, 0.4813, 0.8218], ["O", 0.6353, 0.126, 0.4325], ["O", 0.6256, 0.2024, 0.7421], ["O", 0.2707, 0.1835, 0.5476], ["O", 0.2453, 0.9633, 0.5131], ["O", 0.447, 0.6209, 0.6988], ["O", 0.7953, 0.1694, 0.6797], ["Sc", 0.0217, 0.4809, 0.526], ["Sc", 0.1229, 0.5121, 0.635], ["O", 0.1901, 0.4159, 0.5346], ["Sc", 0.7558, 0.5492, 0.4876], ["O", 0.7263, 0.5401, 0.9537], ["O", 0.6362, 0.8636, 0.8838], ["O", 0.7691, 0.7219, 0.4612], ["O", 0.0013, 0.4134, 0.5961], ["O", 0.3165, 0.4162, 0.7744], ["O", 0.7605, 0.7858, 0.6803], ["O", 0.8703, 0.3753, 0.9811], ["Sc", 0.7976, 0.1439, 0.741], ["Ca", 0.5154, 0.4641, 0.7361], ["O", 0.9787, 0.6529, 0.6314], ["Sc", 0.3189, 0.0228, 0.5688], ["O", 0.5915, 0.1278, 0.8551], ["Sc", 0.7873, 0.9585, 0.664], ["Ca", 0.1873, 0.9992, 0.7411], ["O", 0.2232, 0.7, 0.9064], ["Ca", 0.4061, 0.3286, 0.5145], ["O", 0.356, 0.8906, 0.8737], ["O", 0.9711, 0.7194, 0.7403], ["Sc", 0.7771, 0.832, 0.5134], ["Ca", 0.9146, 0.2503, 0.6336], ["O", 0.0118, 0.5208, 0.8948], ["O", 0.0915, 0.6404, 0.5428], ["Sc", 0.8344, 0.4889, 0.9021], ["O", 0.7504, 0.6661, 0.5403], ["Sc", 0.9159, 0.052, 0.5603], ["O", 0.0066, 0.1995, 0.5267], ["Sc", 0.1379, 0.275, 0.5772], ["O", 0.2753, 0.594, 0.616], ["Sc", 0.7974, 0.2559, 0.5182], ["O", 0.4425, 0.4988, 0.5551], ["Sc", 0.4026, 0.8554, 0.494], ["O", 0.9792, 0.9046, 0.659], ["Sc", 0.6722, 0.7349, 0.8433], ["O", 0.463, 0.0024, 0.4589], ["Sc", 0.2801, 0.5759, 0.5546], ["O", 0.6097, 0.2254, 0.5252], ["O", 0.8189, 0.8287, 0.8109], ["O", 0.0482, 0.1228, 0.605], ["O", 0.1753, 0.7392, 0.8223], ["O", 0.0969, 0.9206, 0.8901], ["O", 0.4456, 0.3353, 0.6887], ["Sc", 0.6256, 0.1408, 0.5881], ["O", 0.6318, 0.1311, 0.983], ["Ca", 0.5406, 0.0091, 0.755], ["O", 0.7929, 0.9765, 0.9596], ["Sc", 0.3036, 0.2164, 0.6681], ["Ca", 0.8097, 0.5415, 0.5943], ["O", 0.059, 0.0442, 0.4518], ["O", 0.4946, 0.0309, 0.5566], ["O", 0.3056, 0.776, 0.453], ["Sc", 0.1846, 0.5242, 0.9115], ["Sc", 0.4983, 0.7385, 0.7583], ["O", 0.2941, 0.479, 0.9599], ["Sc", 0.587, 0.2032, 0.6798], ["O", 0.8813, 0.0408, 0.8832], ["O", 0.7767, 0.0332, 0.5146], ["O", 0.9696, 0.7991, 0.9548], ["O", 0.1803, 0.008, 0.9616], ["Ca", 0.4639, 0.4488, 0.6251], ["O", 0.8135, 0.1648, 0.8013], ["Ca", 0.5429, 0.701, 0.5686], ["Sc", 0.5181, 0.9608, 0.8536], ["Sc", 0.3301, 0.7029, 0.8527], ["O", 0.6119, 0.0351, 0.645], ["O", 0.1625, 0.598, 0.6893], ["O", 0.7905, 0.2955, 0.4577], ["Sc", 0.6793, 0.2649, 0.8281], ["O", 0.2222, 0.343, 0.6298], ["Sc", 0.5972, 0.0506, 0.5027], ["Ca", 0.1988, 0.9585, 0.8304], ["O", 0.7985, 0.656, 0.8806], ["Ca", 0.7304, 0.7717, 0.9384], ["O", 0.9606, 0.8694, 0.5371], ["O", 0.7684, 0.9695, 0.7333], ["Ca", 0.4011, 0.2352, 0.7667], ["O", 0.5926, 0.5214, 0.4585], ["O", 0.5036, 0.8575, 0.7111], ["O", 0.9816, 0.1786, 0.9549], ["Sc", 0.4517, 0.9575, 0.6614], ["O", 0.3813, 0.6414, 0.7905], ["O", 0.9533, 0.5142, 0.4659], ["Sc", 0.889, 0.0049, 0.823], ["O", 0.5283, 0.708, 0.9587], ["O", 0.8857, 0.8883, 0.4274], ["O", 0.5214, 0.6177, 0.858], ["Ca", 0.0094, 0.728, 0.8691], ["Ca", 0.499, 0.5152, 0.9287], ["O", 0.4015, 0.3862, 0.4353], ["O", 0.4622, 0.7881, 0.633], ["O", 0.3374, 0.7484, 0.5398], ["Sc", 0.1353, 0.0001, 0.6451], ["Sc", 0.1525, 0.124, 0.4949], ["O", 0.5508, 0.8553, 0.8038], ["Sc", 0.2435, 0.8732, 0.9217], ["O", 0.3157, 0.06, 0.6293], ["O", 0.4303, 0.1029, 0.7005], ["O", 0.1199, 0.6231, 0.9847], ["Sc", 0.8036, 0.7846, 0.7493], ["O", 0.5131, 0.3156, 0.9517], ["O", 0.6571, 0.6577, 0.7506], ["O", 0.6296, 0.5869, 0.6257], ["O", 0.5895, 0.8522, 0.5107], ["O", 0.2124, 0.8517, 0.6848], ["Sc", 0.1436, 0.8175, 0.5339], ["Sc", 0.9636, 0.8152, 0.6013], ["Sc", 0.9805, 0.0009, 0.932], ["Sc", 0.3155, 0.702, 0.6659], ["O", 0.8303, 0.4343, 0.531], ["O", 0.1302, 0.6319, 0.4293], ["Sc", 0.0363, 0.7411, 0.6871], ["Ca", 0.7242, 0.1497, 0.913], ["O", 0.3446, 0.0447, 0.7857], ["Sc", 0.5985, 0.707, 0.6707], ["O", 0.1568, 0.1317, 0.6901]]}, "structure_after_r2scan": {"lattice_angstrom": [[10.88, 0.0, 0.0], [0.0, 10.88, 0.0], [0.0, 0.0, 32.709]], "sites_fractional": [["Si", 0.9866, 0.9822, 0.4134], ["Si", 0.2862, 0.2843, 0.4182], ["Si", 0.0138, 0.5318, 0.42], ["Si", 0.2336, 0.7226, 0.4131], ["Si", 0.5183, 0.0313, 0.4137], ["Si", 0.7325, 0.2309, 0.4168], ["Si", 0.5035, 0.4802, 0.4183], ["Si", 0.7833, 0.7749, 0.4145], ["Si", 0.1252, 0.3806, 0.3803], ["Si", 0.3764, 0.1365, 0.3737], ["Si", 0.1289, 0.872, 0.3739], ["Si", 0.3835, 0.618, 0.376], ["Si", 0.6291, 0.3703, 0.3736], ["Si", 0.8763, 0.1262, 0.3752], ["Si", 0.6251, 0.8763, 0.3771], ["Si", 0.879, 0.6279, 0.3734], ["Si", 0.0034, 0.2535, 0.3349], ["Si", 0.2518, 0.0023, 0.3334], ["Si", 0.0031, 0.7518, 0.3313], ["Si", 0.2509, 0.4988, 0.3341], ["Si", 0.5026, 0.2529, 0.3309], ["Si", 0.75, 0.0009, 0.3332], ["Si", 0.501, 0.7502, 0.3341], ["Si", 0.7515, 0.5005, 0.333], ["Si", 0.125, 0.125, 0.291], ["Si", 0.375, 0.375, 0.291], ["Si", 0.125, 0.625, 0.291], ["Si", 0.375, 0.875, 0.291], ["Si", 0.625, 0.125, 0.291], ["Si", 0.875, 0.375, 0.291], ["Si", 0.625, 0.625, 0.291], ["Si", 0.875, 0.875, 0.291], ["Si", 0.0, 0.0, 0.2495], ["Si", 0.25, 0.25, 0.2495], ["Si", 0.0, 0.5, 0.2495], ["Si", 0.25, 0.75, 0.2495], ["Si", 0.5, 0.0, 0.2495], ["Si", 0.75, 0.25, 0.2495], ["Si", 0.5, 0.5, 0.2495], ["Si", 0.75, 0.75, 0.2495], ["Si", 0.125, 0.375, 0.2079], ["Si", 0.375, 0.125, 0.2079], ["Si", 0.125, 0.875, 0.2079], ["Si", 0.375, 0.625, 0.2079], ["Si", 0.625, 0.375, 0.2079], ["Si", 0.875, 0.125, 0.2079], ["Si", 0.625, 0.875, 0.2079], ["Si", 0.875, 0.625, 0.2079], ["Si", 0.0, 0.25, 0.1663], ["Si", 0.25, 0.0, 0.1663], ["Si", 0.0, 0.75, 0.1663], ["Si", 0.25, 0.5, 0.1663], ["Si", 0.5, 0.25, 0.1663], ["Si", 0.75, 0.0, 0.1663], ["Si", 0.5, 0.75, 0.1663], ["Si", 0.75, 0.5, 0.1663], ["Si", 0.125, 0.125, 0.1247], ["Si", 0.375, 0.375, 0.1247], ["Si", 0.125, 0.625, 0.1247], ["Si", 0.375, 0.875, 0.1247], ["Si", 0.625, 0.125, 0.1247], ["Si", 0.875, 0.375, 0.1247], ["Si", 0.625, 0.625, 0.1247], ["Si", 0.875, 0.875, 0.1247], ["Si", 0.999, 0.9997, 0.0831], ["Si", 0.2498, 0.2489, 0.0802], ["Si", 0.0003, 0.4967, 0.0817], ["Si", 0.2483, 0.7503, 0.0855], ["Si", 0.4962, 0.0043, 0.082], ["Si", 0.7478, 0.2527, 0.0846], ["Si", 0.5008, 0.4999, 0.0824], ["Si", 0.7484, 0.7498, 0.0811], ["Si", 0.1169, 0.3656, 0.0372], ["Si", 0.379, 0.1299, 0.0358], ["Si", 0.1214, 0.8673, 0.0433], ["Si", 0.3708, 0.6281, 0.0438], ["Si", 0.6273, 0.3745, 0.0407], ["Si", 0.8694, 0.1265, 0.0439], ["Si", 0.6165, 0.875, 0.0402], ["Si", 0.8764, 0.6236, 0.0393], ["Si", 0.9629, 0.2547, 0.995], ["Si", 0.2593, 0.9761, 0.0031], ["Si", 0.0212, 0.7282, 0.9971], ["Si", 0.23, 0.52, 0.0038], ["Si", 0.5332, 0.2386, 0.994], ["Si", 0.7311, 0.0195, 0.0024], ["Si", 0.4693, 0.7671, 0.9994], ["Si", 0.7719, 0.477, 0.9986], ["O", 0.1321, 0.8783, 0.5914], ["O", 0.2508, 0.231, 0.4629], ["O", 0.5461, 0.3531, 0.8026], ["O", 0.3595, 0.8681, 0.9832], ["O", 0.8105, 0.9319, 0.6007], ["O", 0.5524, 0.264, 0.6216], ["Ca", 0.1894, 0.5802, 0.7683], ["O", 0.7898, 0.187, 0.5801], ["O", 0.7544, 0.3338, 0.8785], ["O", 0.3055, 0.492, 0.8703], ["O", 0.0368, 0.9933, 0.7923], ["Sc", 0.4205, 0.4678, 0.8241], ["O", 0.6296, 0.1238, 0.4327], ["O", 0.6127, 0.1907, 0.7421], ["O", 0.2596, 0.1788, 0.5479], ["O", 0.2344, 0.9596, 0.5134], ["O", 0.4298, 0.6122, 0.6996], ["O", 0.7821, 0.163, 0.6795], ["Sc", 0.013, 0.4758, 0.5253], ["Sc", 0.1116, 0.5047, 0.6347], ["O", 0.1808, 0.4115, 0.5353], ["Sc", 0.7494, 0.5406, 0.4854], ["O", 0.7256, 0.5344, 0.9548], ["O", 0.6365, 0.8498, 0.8854], ["O", 0.7601, 0.7146, 0.46], ["O", 0.9898, 0.4076, 0.596], ["O", 0.3101, 0.4058, 0.7767], ["O", 0.7463, 0.7823, 0.679], ["O", 0.8702, 0.3708, 0.981], ["Sc", 0.7848, 0.1358, 0.7407], ["Ca", 0.4988, 0.4579, 0.7372], ["O", 0.9689, 0.6474, 0.6309], ["Sc", 0.3082, 0.0172, 0.5687], ["O", 0.5982, 0.1148, 0.858], ["Sc", 0.7752, 0.9539, 0.6635], ["Ca", 0.1785, 0.9912, 0.7413], ["O", 0.2234, 0.6901, 0.9072], ["Ca", 0.396, 0.3248, 0.5144], ["O", 0.3572, 0.8783, 0.8744], ["O", 0.9558, 0.7109, 0.7388], ["Sc", 0.7675, 0.8249, 0.5119], ["Ca", 0.9008, 0.2449, 0.6334], ["O", 0.0132, 0.5113, 0.8979], ["O", 0.083, 0.6359, 0.5415], ["Sc", 0.8359, 0.4791, 0.9042], ["O", 0.742, 0.6625, 0.5401], ["Sc", 0.9044, 0.0475, 0.5599], ["O", 0.9961, 0.1968, 0.5272], ["Sc", 0.125, 0.2697, 0.5771], ["O", 0.2636, 0.5865, 0.6154], ["Sc", 0.7875, 0.2521, 0.5183], ["O", 0.4328, 0.4958, 0.5554], ["Sc", 0.3937, 0.8538, 0.4944], ["O", 0.9674, 0.8981, 0.6592], ["Sc", 0.6732, 0.7229, 0.8449], ["O", 0.456, 0.9985, 0.4581], ["Sc", 0.2707, 0.5739, 0.5538], ["O", 0.5993, 0.2194, 0.5258], ["O", 0.8072, 0.8177, 0.8095], ["O", 0.0358, 0.1178, 0.6054], ["O", 0.1764, 0.7254, 0.8231], ["O", 0.1008, 0.9089, 0.8912], ["O", 0.4332, 0.3265, 0.6904], ["Sc", 0.6116, 0.1344, 0.5874], ["O", 0.6357, 0.1264, 0.9834], ["Ca", 0.5295, 0.9992, 0.7558], ["O", 0.7952, 0.968, 0.9608], ["Sc", 0.2922, 0.2081, 0.6678], ["Ca", 0.7992, 0.537, 0.5934], ["O", 0.0494, 0.0377, 0.4534], ["O", 0.4827, 0.024, 0.5555], ["O", 0.2983, 0.7707, 0.4542], ["Sc", 0.1864, 0.5141, 0.9143], ["Sc", 0.4901, 0.7299, 0.759], ["O", 0.298, 0.4739, 0.9622], ["Sc", 0.5728, 0.1937, 0.6798], ["O", 0.8831, 0.0257, 0.883], ["O", 0.7681, 0.03, 0.5144], ["O", 0.9728, 0.7908, 0.9549], ["O", 0.1809, 0.0022, 0.9615], ["Ca", 0.45, 0.442, 0.6251], ["O", 0.8091, 0.1546, 0.8007], ["Ca", 0.5338, 0.6948, 0.5689], ["Sc", 0.5205, 0.9495, 0.8558], ["Sc", 0.3314, 0.6914, 0.854], ["O", 0.5989, 0.0272, 0.6451], ["O", 0.1509, 0.589, 0.6892], ["O", 0.7781, 0.2975, 0.4583], ["Sc", 0.6778, 0.254, 0.8299], ["O", 0.2107, 0.3354, 0.63], ["Sc", 0.5894, 0.046, 0.5019], ["Ca", 0.1963, 0.9453, 0.8311], ["O", 0.8012, 0.646, 0.8817], ["Ca", 0.7309, 0.7626, 0.9403], ["O", 0.9491, 0.8645, 0.5377], ["O", 0.7565, 0.9622, 0.7333], ["Ca", 0.3934, 0.2261, 0.766], ["O", 0.5836, 0.5166, 0.4585], ["O", 0.4891, 0.8492, 0.7122], ["O", 0.9753, 0.1721, 0.9542], ["Sc", 0.4402, 0.9473, 0.6618], ["O", 0.3806, 0.626, 0.7914], ["O", 0.9475, 0.5083, 0.4648], ["Sc", 0.8824, 0.992, 0.8227], ["O", 0.5279, 0.7032, 0.9598], ["O", 0.8797, 0.8838, 0.4286], ["O", 0.5214, 0.6066, 0.8578], ["Ca", 0.0142, 0.7167, 0.8732], ["Ca", 0.4994, 0.5076, 0.9312], ["O", 0.3945, 0.3831, 0.4348], ["O", 0.4522, 0.7775, 0.6341], ["O", 0.3286, 0.7479, 0.5411], ["Sc", 0.1231, 0.9937, 0.6451], ["Sc", 0.1445, 0.122, 0.4948], ["O", 0.5454, 0.8444, 0.8048], ["Sc", 0.247, 0.8629, 0.9232], ["O", 0.3046, 0.051, 0.6295], ["O", 0.4176, 0.0934, 0.7007], ["O", 0.1233, 0.6184, 0.9855], ["Sc", 0.7905, 0.7773, 0.7477], ["O", 0.5158, 0.3087, 0.9518], ["O", 0.6448, 0.6483, 0.7446], ["O", 0.6194, 0.5757, 0.6269], ["O", 0.5819, 0.8492, 0.5104], ["O", 0.2007, 0.8441, 0.6845], ["Sc", 0.1313, 0.8137, 0.5333], ["Sc", 0.9514, 0.811, 0.6014], ["Sc", 0.9837, 0.9905, 0.9326], ["Sc", 0.3033, 0.6941, 0.6654], ["O", 0.8216, 0.4309, 0.5309], ["O", 0.1248, 0.6298, 0.43], ["Sc", 0.0266, 0.7337, 0.6866], ["Ca", 0.7358, 0.143, 0.9146], ["O", 0.3365, 0.036, 0.7858], ["Sc", 0.5879, 0.6944, 0.6728], ["O", 0.1458, 0.1245, 0.6904]]}, "definitions": "The barrier for holes is the channel's valence edge less the insulator's, and that for electrons is the insulator's conduction edge less the channel's. By our own rule, the glass's valence edge passes over one filled level for every 20 anions, which in oxides usually puts it 0.2 to 0.7 eV under the highest, and with nitrogen can put it further. Its conduction edge passes over up to as many empty levels that are spread over fewer than ten atoms.", "run_times": ["r²SCAN and HSE06 on the channel's crystal in our DFT code (8 atoms): 26 s on 16 vCPUs (Intel Xeon).", "melt, quench and vibrations of the glass with PET-MAD, 6 runs (108 atoms): 1,575 to 2,418 s each on 4 vCPUs (AMD EPYC, Intel Xeon).", "r²SCAN relaxation of the glass in our DFT code, 6 runs (108 atoms): 128 to 762 s each on 16 vCPUs (AMD EPYC, Intel Xeon).", "levels of the glass in our DFT code, once with HSE06 and twice with dielectric-dependent PBE0, 6 runs (108 atoms): 433 to 566 s each on 16 vCPUs (AMD EPYC, Intel Xeon).", "melt and quench of the insulator on the channel with PET-MAD, 10 runs (224 atoms): 465 to 1,278 s each on 16 vCPUs (AMD EPYC, Intel Xeon).", "r²SCAN relaxation of the stack in our DFT code, 10 runs (224 atoms): 118 to 238 s each on 16 vCPUs (AMD EPYC, Intel Xeon)."]}